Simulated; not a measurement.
{"formula": "AgBiSn2Se4", "space_group": "P2/m", "property": "plasma frequency and Fermi velocity", "method": {"name": "r²SCAN+rVV10", "program": "The DFT code and BoltzTraP2 26.3.1", "known_error": "In our tests on 28 metals, its plasma frequencies missed the measured ones by 13% in the median and were mostly too high, most of all in the magnets Fe and FeSn, at 1.7 and 2.6 times the measured."}, "notes": ["BoltzTraP2 interpolated the bands from 5590 irreducible k-points. The sums over the Fermi surface are at 300 K, without spin–orbit coupling. The plasma frequency is Drude's, unscreened. All electrons are taken to have one mean free path λ, which isn't calculated. Correlations that make electrons heavier are left out.", "The remaining notes are on the crystal's structure and ground state.", "r²SCAN+rVV10 puts Cu's and Ag's filled d levels too high, so such a compound's gap is typically 0.6 to 1.1 eV too narrow, and can close."], "caution": "Some of these results are doubtful; see the notes after them.", "values": {"plasma_frequency_eV": 1.38, "rms_fermi_velocity_1e5_m_per_s": 4.72, "resistivity_times_mean_free_path_1e-16_ohm_m2": 135, "lowest_plasma_frequency_eV": 1.11, "highest_plasma_frequency_eV": 1.61, "resistivity_times_mean_free_path_along_best_axis_1e-16_ohm_m2": 109, "resistivity_times_mean_free_path_along_worst_axis_1e-16_ohm_m2": 190}, "structure": {"cell": {"a": 7.161, "b": 4.203, "c": 7.193, "beta": 109.11}, "sites": [["Ag", "1a", 0, 0, 0], ["Bi", "1f", 0, 0.5, 0.5], ["Sn", "1e", 0.5, 0.5, 0], ["Sn", "1g", 0.5, 0, 0.5], ["Se", "2m", 0.2427, 0, 0.7581], ["Se", "2n", 0.243, 0.5, 0.2423]], "relaxed_in": "r²SCAN+rVV10", "starting_structure": "a calculated one from the Alexandria database"}, "ground_state": {"method": "r²SCAN+rVV10", "program": "dft", "energy_above_hull_meV_per_atom": 49, "magnetic_order": "none"}, "notes_on_the_results": {"notes": ["The plasma frequency is 1.61 eV along b, 1.38 at 5° from [101] and 1.11 at 5° from [10−1], with a root mean square of 1.38. On their own k-mesh, these sums have 0.084 states per eV and atom at the Fermi level.", "The resistivity times λ is 109 × 10⁻¹⁶ Ω m² along b, 129 at 6° from [101] and 190 at 7° from [10−1], with a harmonic mean of 135.", "In this method it has few carriers, whose number rests on a slight overlap of the bands, so these figures are only rough.", "The remaining notes are on the crystal's structure and ground state.", "Spin–orbit coupling takes the ground state's density of states at the Fermi level from 0.08 to 0.11 per eV per atom."]}, "run_times": {"this_property": ["r²SCAN+rVV10 single point with band energies, 12 runs (8 atoms, 240 k-points): from 9 s (bands at 320 k-points) to 79 s (bands at 1,863 k-points) on 16 vCPUs, summing to 5.8 min.", "BoltzTraP2, band interpolation and Boltzmann transport, 4 runs (8 atoms): from 5 s (4 bands, 104 irreducible k-points) to 27 s (5 bands, 2,132 irreducible k-points) on 4 vCPUs (AMD EPYC), summing to 47 s.", "BoltzTraP2, band interpolation and Boltzmann transport (8 atoms, 5 bands, 5,590 irreducible k-points): 75 s on 32 vCPUs (AMD EPYC).", "Together these used 2.3 vCPU-hours."]}}